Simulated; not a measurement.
{"material": "amorphous SmYO₃ on GaN", "family": "amorphous insulators on GaN and silicon carbide", "design": {"channel": "GaN", "host": "Sm", "guest": "Y", "share": 0.5, "nitrogen": 0}, "what": "one periodic stack of amorphous SmYO₃ and GaN(0001), with two interfaces", "formula": "Ga120Sm20Y20H18N120O69", "method": "Quenched from the melt with the learned potential PET-MAD, and partly relaxed in r²SCAN (our DFT code) with the channel's inner planes held. The barriers use this stack's line-up, HSE06 edges for the channel, and dielectric-dependent PBE0 edges for the vibrating glass. The channel is two mirrored halves, whose backs are capped with hydrogen and face each other across a gap.", "check_against_measurements": {"summary": "Barriers for holes were compared with 18 photoemission values from three groups, mostly of simple oxides on GaN. A change of insulator within one group's values was 0.63 eV off, against 1.03 eV for predicting no change, but among the metal oxides alone it was hardly better than predicting no change. Barriers for electrons failed the same check (1.6 eV off, no better than no change), and oxynitrides, the interface's own dipole and the other properties are unchecked.", "properties": {"barrier for holes": {"bar": "missed, with an error in a change of 0.63 eV, where 0.5 was allowed and predicting no change gives 1.03", "least_change_taken_as_resolved": "0.65 eV"}}, "failed": {"barrier for electrons": "an error in a change of 1.63 eV, against a bar of 0.50 and 1.60 for predicting no change"}}, "known_limit": "Against 12 measured cases on GaN and SiC, ten of this method's conduction edges were within about 0.8 eV, as often high as low. MgO's was about 3 eV too low, and that of an oxide of Al and Ti 1.5 eV too high. So a change in the barrier for electrons between insulators was no better than predicting none. Where our DFT code holds a lanthanide's 4f shell in the core, it uses pslibrary's PAW files with an added f projector. That projector was set by agreement with VASP, so a repeat in VASP isn't wholly independent.", "caveats": ["The learned potential treated Sm as Y. DFT has Sm with its 4f shell in the core, so the edges leave out any 4f levels.", "By our own rule, a cell is partly crystallised if its cations' strongest Bragg peak is over half a perfect crystal's. Glassy ones have 0.15 to 0.4 of it, and some lie between.", "The hybrid's gaps of these glasses can miss those of real films by about 2 eV either way. Silica's is 9.9 eV against a measured 8.9 (Afanas'ev and Stesmans, 2000), and MgO's barriers on GaN are 2.3 eV for holes and 0.1 for electrons, against a measured 1.2 and 2.8 (Supardan and colleagues, 2019)."], "quench_ps": 13.8, "partly_crystallised": false, "strongest_bragg_peak_of_the_cations": 0.344, "barriers_ev": {"electrons": 1.164, "holes": 1.113}, "r2scan_gap_at_one_k_point_ev": 2.413, "largest_force_left_ev_angstrom": 0.384, "structure_from_learned_potential": {"lattice_angstrom": [[9.567, 5.524, 0.0], [-9.567, 5.524, 0.0], [0.0, 0.0, 47.95]], "sites_fractional": [["Ga", 0.9958, 0.501, 0.5862], ["Ga", 0.1692, 0.8386, 0.584], ["Ga", 0.0036, 0.0021, 0.5886], ["Ga", 0.1728, 0.3401, 0.5884], ["Ga", 0.3313, 0.6702, 0.5863], ["Ga", 0.3434, 0.1712, 0.5881], ["Ga", 0.4987, 0.5044, 0.5821], ["Ga", 0.6695, 0.841, 0.5843], ["Ga", 0.503, 0.0037, 0.5855], ["Ga", 0.6688, 0.3403, 0.5732], ["Ga", 0.835, 0.6723, 0.5842], ["Ga", 0.8425, 0.1721, 0.5884], ["N", 0.1633, 0.6675, 0.5718], ["N", 0.3393, 0.0063, 0.5717], ["N", 0.1735, 0.1711, 0.5748], ["N", 0.3306, 0.5047, 0.5715], ["N", 0.4993, 0.8366, 0.5719], ["N", 0.4995, 0.3368, 0.5696], ["N", 0.6683, 0.6724, 0.5709], ["N", 0.8399, 0.0067, 0.5726], ["N", 0.673, 0.1721, 0.5726], ["N", 0.8363, 0.5074, 0.57], ["N", 0.0017, 0.8388, 0.5715], ["N", 0.0043, 0.3368, 0.573], ["Ga", 0.1667, 0.6667, 0.5314], ["Ga", 0.3341, 0.0014, 0.5313], ["Ga", 0.1671, 0.1672, 0.5329], ["Ga", 0.331, 0.5002, 0.5311], ["Ga", 0.4992, 0.8327, 0.5313], ["Ga", 0.4961, 0.3328, 0.5291], ["Ga", 0.6673, 0.6679, 0.5307], ["Ga", 0.8354, 0.0011, 0.5318], ["Ga", 0.6677, 0.1635, 0.5303], ["Ga", 0.8378, 0.5045, 0.5292], ["Ga", 0.0008, 0.8354, 0.5312], ["Ga", 0.0009, 0.3335, 0.5322], ["N", 0.0, 0.5, 0.5176], ["N", 0.1667, 0.8333, 0.5176], ["N", 0.0, 0.0, 0.5176], ["N", 0.1667, 0.3333, 0.5176], ["N", 0.3333, 0.6667, 0.5176], ["N", 0.3333, 0.1667, 0.5176], ["N", 0.5, 0.5, 0.5176], ["N", 0.6667, 0.8333, 0.5176], ["N", 0.5, 0.0, 0.5176], ["N", 0.6667, 0.3333, 0.5176], ["N", 0.8333, 0.6667, 0.5176], ["N", 0.8333, 0.1667, 0.5176], ["Ga", 0.0, 0.5, 0.4768], ["Ga", 0.1667, 0.8333, 0.4768], ["Ga", 0.0, 0.0, 0.4768], ["Ga", 0.1667, 0.3333, 0.4768], ["Ga", 0.3333, 0.6667, 0.4768], ["Ga", 0.3333, 0.1667, 0.4768], ["Ga", 0.5, 0.5, 0.4768], ["Ga", 0.6667, 0.8333, 0.4768], ["Ga", 0.5, 0.0, 0.4768], ["Ga", 0.6667, 0.3333, 0.4768], ["Ga", 0.8333, 0.6667, 0.4768], ["Ga", 0.8333, 0.1667, 0.4768], ["N", 0.1667, 0.6667, 0.4635], ["N", 0.3333, 1.0, 0.4635], ["N", 0.1667, 0.1667, 0.4635], ["N", 0.3333, 0.5, 0.4635], ["N", 0.5, 0.8333, 0.4635], ["N", 0.5, 0.3333, 0.4635], ["N", 0.6667, 0.6667, 0.4635], ["N", 0.8333, 1.0, 0.4635], ["N", 0.6667, 0.1667, 0.4635], ["N", 0.8333, 0.5, 0.4635], ["N", 0.0, 0.8333, 0.4635], ["N", 1.0, 0.3333, 0.4635], ["Ga", 0.1667, 0.6667, 0.4227], ["Ga", 0.3333, 1.0, 0.4227], ["Ga", 0.1667, 0.1667, 0.4227], ["Ga", 0.3333, 0.5, 0.4227], ["Ga", 0.5, 0.8333, 0.4227], ["Ga", 0.5, 0.3333, 0.4227], ["Ga", 0.6667, 0.6667, 0.4227], ["Ga", 0.8333, 1.0, 0.4227], ["Ga", 0.6667, 0.1667, 0.4227], ["Ga", 0.8333, 0.5, 0.4227], ["Ga", 0.0, 0.8333, 0.4227], ["Ga", 1.0, 0.3333, 0.4227], ["N", 0.0, 0.5, 0.4093], ["N", 0.1667, 0.8333, 0.4093], ["N", 0.0, 0.0, 0.4093], ["N", 0.1667, 0.3333, 0.4093], ["N", 0.3333, 0.6667, 0.4093], ["N", 0.3333, 0.1667, 0.4093], ["N", 0.5, 0.5, 0.4093], ["N", 0.6667, 0.8333, 0.4093], ["N", 0.5, 0.0, 0.4093], ["N", 0.6667, 0.3333, 0.4093], ["N", 0.8333, 0.6667, 0.4093], ["N", 0.8333, 0.1667, 0.4093], ["Ga", 0.0, 0.5, 0.3685], ["Ga", 0.1667, 0.8333, 0.3685], ["Ga", 0.0, 0.0, 0.3685], ["Ga", 0.1667, 0.3333, 0.3685], ["Ga", 0.3333, 0.6667, 0.3685], ["Ga", 0.3333, 0.1667, 0.3685], ["Ga", 0.5, 0.5, 0.3685], ["Ga", 0.6667, 0.8333, 0.3685], ["Ga", 0.5, 0.0, 0.3685], ["Ga", 0.6667, 0.3333, 0.3685], ["Ga", 0.8333, 0.6667, 0.3685], ["Ga", 0.8333, 0.1667, 0.3685], ["N", 0.1667, 0.6667, 0.3551], ["N", 0.3333, 1.0, 0.3551], ["N", 0.1667, 0.1667, 0.3551], ["N", 0.3333, 0.5, 0.3551], ["N", 0.5, 0.8333, 0.3551], ["N", 0.5, 0.3333, 0.3551], ["N", 0.6667, 0.6667, 0.3551], ["N", 0.8333, 1.0, 0.3551], ["N", 0.6667, 0.1667, 0.3551], ["N", 0.8333, 0.5, 0.3551], ["N", 0.0, 0.8333, 0.3551], ["N", 1.0, 0.3333, 0.3551], ["H", 0.3333, 1.0, 0.3339], ["H", 0.1667, 0.1667, 0.3339], ["H", 0.3333, 0.5, 0.3339], ["H", 0.5, 0.8333, 0.3339], ["H", 0.6667, 0.6667, 0.3339], ["H", 0.6667, 0.1667, 0.3339], ["H", 0.8333, 0.5, 0.3339], ["H", 0.0, 0.8333, 0.3339], ["H", 1.0, 0.3333, 0.3339], ["Ga", 0.0009, 0.4949, 0.999], ["Ga", 0.17, 0.8326, 0.999], ["Ga", 0.001, 0.9952, 0.0016], ["Ga", 0.1575, 0.3235, 0.003], ["Ga", 0.3398, 0.6593, 0.9991], ["Ga", 0.3325, 0.1724, 0.9995], ["Ga", 0.5039, 0.4971, 0.0092], ["Ga", 0.6682, 0.8301, 0.9977], ["Ga", 0.4977, 0.0012, 0.9975], ["Ga", 0.6709, 0.3328, 0.0009], ["Ga", 0.8367, 0.6633, 0.9975], ["Ga", 0.8287, 0.1594, 0.9969], ["N", 0.1717, 0.6632, 0.012], ["N", 0.3337, 0.0037, 0.0121], ["N", 0.1662, 0.1622, 0.0151], ["N", 0.3325, 0.4917, 0.0145], ["N", 0.5003, 0.8327, 0.0118], ["N", 0.5034, 0.3302, 0.0151], ["N", 0.6712, 0.666, 0.013], ["N", 0.8321, 0.9964, 0.0128], ["N", 0.6662, 0.1627, 0.0126], ["N", 0.8372, 0.5003, 0.0133], ["N", 0.0006, 0.8268, 0.0133], ["N", 0.9916, 0.3264, 0.0136], ["Ga", 0.167, 0.6661, 0.0532], ["Ga", 0.3336, 0.0002, 0.0533], ["Ga", 0.1669, 0.1656, 0.0549], ["Ga", 0.3314, 0.4996, 0.0555], ["Ga", 0.5003, 0.834, 0.053], ["Ga", 0.5003, 0.3303, 0.0556], ["Ga", 0.6706, 0.6699, 0.0547], ["Ga", 0.8331, 0.0004, 0.0535], ["Ga", 0.6669, 0.1653, 0.0534], ["Ga", 0.8344, 0.5008, 0.0537], ["Ga", 0.0004, 0.8321, 0.0538], ["Ga", 0.997, 0.3319, 0.0541], ["N", 0.0, 0.5, 0.0675], ["N", 0.1667, 0.8333, 0.0675], ["N", 0.0, 0.0, 0.0675], ["N", 0.1667, 0.3333, 0.0675], ["N", 0.3333, 0.6667, 0.0675], ["N", 0.3333, 0.1667, 0.0675], ["N", 0.5, 0.5, 0.0675], ["N", 0.6667, 0.8333, 0.0675], ["N", 0.5, 0.0, 0.0675], ["N", 0.6667, 0.3333, 0.0675], ["N", 0.8333, 0.6667, 0.0675], ["N", 0.8333, 0.1667, 0.0675], ["Ga", 0.0, 0.5, 0.1083], ["Ga", 0.1667, 0.8333, 0.1083], ["Ga", 0.0, 0.0, 0.1083], ["Ga", 0.1667, 0.3333, 0.1083], ["Ga", 0.3333, 0.6667, 0.1083], ["Ga", 0.3333, 0.1667, 0.1083], ["Ga", 0.5, 0.5, 0.1083], ["Ga", 0.6667, 0.8333, 0.1083], ["Ga", 0.5, 0.0, 0.1083], ["Ga", 0.6667, 0.3333, 0.1083], ["Ga", 0.8333, 0.6667, 0.1083], ["Ga", 0.8333, 0.1667, 0.1083], ["N", 0.1667, 0.6667, 0.1217], ["N", 0.3333, 1.0, 0.1217], ["N", 0.1667, 0.1667, 0.1217], ["N", 0.3333, 0.5, 0.1217], ["N", 0.5, 0.8333, 0.1217], ["N", 0.5, 0.3333, 0.1217], ["N", 0.6667, 0.6667, 0.1217], ["N", 0.8333, 1.0, 0.1217], ["N", 0.6667, 0.1667, 0.1217], ["N", 0.8333, 0.5, 0.1217], ["N", 0.0, 0.8333, 0.1217], ["N", 1.0, 0.3333, 0.1217], ["Ga", 0.1667, 0.6667, 0.1625], ["Ga", 0.3333, 1.0, 0.1625], ["Ga", 0.1667, 0.1667, 0.1625], ["Ga", 0.3333, 0.5, 0.1625], ["Ga", 0.5, 0.8333, 0.1625], ["Ga", 0.5, 0.3333, 0.1625], ["Ga", 0.6667, 0.6667, 0.1625], ["Ga", 0.8333, 1.0, 0.1625], ["Ga", 0.6667, 0.1667, 0.1625], ["Ga", 0.8333, 0.5, 0.1625], ["Ga", 0.0, 0.8333, 0.1625], ["Ga", 1.0, 0.3333, 0.1625], ["N", 0.0, 0.5, 0.1758], ["N", 0.1667, 0.8333, 0.1758], ["N", 0.0, 0.0, 0.1758], ["N", 0.1667, 0.3333, 0.1758], ["N", 0.3333, 0.6667, 0.1758], ["N", 0.3333, 0.1667, 0.1758], ["N", 0.5, 0.5, 0.1758], ["N", 0.6667, 0.8333, 0.1758], ["N", 0.5, 0.0, 0.1758], ["N", 0.6667, 0.3333, 0.1758], ["N", 0.8333, 0.6667, 0.1758], ["N", 0.8333, 0.1667, 0.1758], ["Ga", 0.0, 0.5, 0.2167], ["Ga", 0.1667, 0.8333, 0.2167], ["Ga", 0.0, 0.0, 0.2167], ["Ga", 0.1667, 0.3333, 0.2167], ["Ga", 0.3333, 0.6667, 0.2167], ["Ga", 0.3333, 0.1667, 0.2167], ["Ga", 0.5, 0.5, 0.2167], ["Ga", 0.6667, 0.8333, 0.2167], ["Ga", 0.5, 0.0, 0.2167], ["Ga", 0.6667, 0.3333, 0.2167], ["Ga", 0.8333, 0.6667, 0.2167], ["Ga", 0.8333, 0.1667, 0.2167], ["N", 0.1667, 0.6667, 0.23], ["N", 0.3333, 1.0, 0.23], ["N", 0.1667, 0.1667, 0.23], ["N", 0.3333, 0.5, 0.23], ["N", 0.5, 0.8333, 0.23], ["N", 0.5, 0.3333, 0.23], ["N", 0.6667, 0.6667, 0.23], ["N", 0.8333, 1.0, 0.23], ["N", 0.6667, 0.1667, 0.23], ["N", 0.8333, 0.5, 0.23], ["N", 0.0, 0.8333, 0.23], ["N", 1.0, 0.3333, 0.23], ["H", 0.3333, 1.0, 0.2513], ["H", 0.1667, 0.1667, 0.2513], ["H", 0.3333, 0.5, 0.2513], ["H", 0.5, 0.8333, 0.2513], ["H", 0.6667, 0.6667, 0.2513], ["H", 0.6667, 0.1667, 0.2513], ["H", 0.8333, 0.5, 0.2513], ["H", 0.0, 0.8333, 0.2513], ["H", 1.0, 0.3333, 0.2513], ["O", 0.4897, 0.566, 0.8649], ["O", 0.2638, 0.6148, 0.9014], ["Y", 0.5972, 0.8491, 0.7779], ["Sm", 0.9128, 0.158, 0.7684], ["Y", 0.6452, 0.6649, 0.6422], ["Y", 0.8145, 0.8899, 0.7142], ["O", 0.5848, 0.8922, 0.7325], ["O", 0.0056, 0.9944, 0.6274], ["Sm", 0.6283, 0.9519, 0.9372], ["Sm", 0.2756, 0.4491, 0.8788], ["Y", 0.0303, 0.1708, 0.655], ["O", 0.8482, 0.0575, 0.6851], ["O", 0.6619, 0.8154, 0.9601], ["O", 0.6776, 0.3468, 0.9054], ["O", 0.497, 0.558, 0.6775], ["O", 0.8053, 0.388, 0.8062], ["O", 0.846, 0.661, 0.9588], ["O", 0.8391, 0.1685, 0.6266], ["O", 0.3043, 0.0915, 0.8012], ["Y", 0.1688, 0.1848, 0.8101], ["Sm", 0.946, 0.821, 0.7661], ["O", 0.0443, 0.6299, 0.829], ["O", 0.8119, 0.7477, 0.6775], ["Sm", 0.2338, 0.4468, 0.7537], ["Sm", 0.2018, 0.8621, 0.807], ["Sm", 0.0024, 0.8094, 0.6486], ["O", 0.5244, 0.0241, 0.6242], ["O", 0.6205, 0.9264, 0.89], ["O", 0.0002, 0.8513, 0.8098], ["O", 0.1395, 0.3062, 0.9655], ["O", 0.549, 0.2156, 0.8492], ["O", 0.2046, 0.5231, 0.8455], ["Sm", 0.4904, 0.0208, 0.8702], ["Y", 0.0163, 0.8374, 0.936], ["Sm", 0.192, 0.6553, 0.9405], ["O", 0.6598, 0.1732, 0.6743], ["O", 0.2478, 0.2568, 0.8526], ["O", 0.5409, 0.019, 0.783], ["Y", 0.5472, 0.0739, 0.7391], ["Sm", 0.9988, 0.1407, 0.938], ["O", 0.3723, 0.0561, 0.9012], ["O", 0.8128, 0.1304, 0.9576], ["O", 0.6713, 0.3449, 0.9632], ["O", 0.9651, 0.1871, 0.8119], ["O", 0.8454, 0.4768, 0.7133], ["Y", 0.1235, 0.5198, 0.6487], ["Y", 0.5011, 0.2078, 0.9353], ["O", 0.0465, 0.3571, 0.6786], ["O", 0.3344, 0.0032, 0.722], ["Y", 0.5832, 0.4081, 0.8719], ["O", 0.3605, 0.2414, 0.9632], ["O", 0.7963, 0.6026, 0.7732], ["O", 0.2627, 0.6293, 0.7254], ["Y", 0.5593, 0.491, 0.7618], ["Y", 0.4243, 0.55, 0.8188], ["O", 0.4136, 0.2073, 0.6241], ["Sm", 0.3837, 0.352, 0.6536], ["O", 0.6646, 0.8447, 0.6224], ["O", 0.3442, 0.614, 0.9618], ["O", 0.374, 0.3765, 0.7348], ["Y", 0.6982, 0.541, 0.6974], ["Y", 0.3308, 0.4088, 0.9441], ["Y", 0.6778, 0.9969, 0.6534], ["O", 0.1103, 0.1875, 0.756], ["Sm", 0.2324, 0.1424, 0.89], ["O", 0.6589, 0.6662, 0.7281], ["O", 0.0225, 0.9127, 0.7234], ["O", 0.5359, 0.4356, 0.8081], ["Y", 0.8303, 0.4234, 0.7591], ["Y", 0.0302, 0.4149, 0.8142], ["O", 0.307, 0.6773, 0.6243], ["O", 0.015, 0.993, 0.964], ["O", 0.6062, 0.4009, 0.6626], ["O", 0.1777, 0.8282, 0.9606], ["Sm", 0.8498, 0.2864, 0.6978], ["O", 0.1214, 0.7742, 0.765], ["O", 0.0044, 0.491, 0.9604], ["O", 0.028, 0.9963, 0.9067], ["O", 0.488, 0.4972, 0.6193], ["O", 0.9534, 0.4798, 0.6235], ["O", 0.2325, 0.3984, 0.7984], ["O", 0.032, 0.6659, 0.9101], ["Sm", 0.6669, 0.7716, 0.8633], ["O", 0.1798, 0.3511, 0.6276], ["O", 0.7841, 0.2075, 0.7395], ["O", 0.4541, 0.62, 0.7732], ["O", 0.5932, 0.2989, 0.758], ["Sm", 0.2294, 0.1401, 0.7231], ["O", 0.755, 0.6232, 0.8596], ["Y", 0.6332, 0.2608, 0.6373], ["Sm", 0.8411, 0.6027, 0.8198], ["Sm", 0.4676, 0.6921, 0.7086], ["O", 0.424, 0.3471, 0.9072], ["O", 0.8157, 0.9282, 0.7631], ["Sm", 0.1804, 0.7776, 0.7213], ["O", 0.2085, 0.1866, 0.6798], ["O", 0.4994, 0.018, 0.9587], ["O", 0.4891, 0.8326, 0.6745], ["O", 0.5994, 0.7773, 0.8228], ["O", 0.0201, 0.4047, 0.7683], ["O", 0.308, 0.8667, 0.8488], ["O", 0.8308, 0.6708, 0.6222], ["Sm", 0.8362, 0.485, 0.9351], ["Sm", 0.1577, 0.6745, 0.8689], ["O", 0.1418, 0.7346, 0.6736], ["Y", 0.3395, 0.8579, 0.6481], ["Y", 0.5401, 0.223, 0.8035], ["O", 0.1785, 0.8598, 0.6216], ["O", 0.1665, 0.2917, 0.9113]]}, "structure_after_r2scan": {"lattice_angstrom": [[9.567, 5.524, 0.0], [-9.567, 5.524, 0.0], [0.0, 0.0, 47.95]], "sites_fractional": [["Ga", 0.9956, 0.4999, 0.5861], ["Ga", 0.1716, 0.8396, 0.5841], ["Ga", 0.0054, 0.004, 0.588], ["Ga", 0.1738, 0.3393, 0.588], ["Ga", 0.3322, 0.67, 0.5859], ["Ga", 0.3474, 0.1708, 0.5873], ["Ga", 0.4989, 0.5046, 0.5819], ["Ga", 0.6705, 0.8407, 0.5842], ["Ga", 0.5035, 0.0024, 0.5857], ["Ga", 0.667, 0.3407, 0.5739], ["Ga", 0.8371, 0.6733, 0.5842], ["Ga", 0.8422, 0.1723, 0.5884], ["N", 0.1634, 0.6673, 0.5719], ["N", 0.3412, 0.0056, 0.5713], ["N", 0.1764, 0.1715, 0.5744], ["N", 0.3311, 0.5048, 0.5713], ["N", 0.5005, 0.8361, 0.5717], ["N", 0.4995, 0.3382, 0.5691], ["N", 0.6698, 0.6725, 0.5709], ["N", 0.8404, 0.0076, 0.5725], ["N", 0.6727, 0.173, 0.5728], ["N", 0.836, 0.5068, 0.5702], ["N", 0.0038, 0.8398, 0.5716], ["N", 0.0046, 0.336, 0.5729], ["Ga", 0.1666, 0.6668, 0.5315], ["Ga", 0.3344, 0.0011, 0.5312], ["Ga", 0.1678, 0.1675, 0.5328], ["Ga", 0.3311, 0.5003, 0.5311], ["Ga", 0.4994, 0.8327, 0.5313], ["Ga", 0.4963, 0.3331, 0.5291], ["Ga", 0.6675, 0.668, 0.5307], ["Ga", 0.8355, 0.0014, 0.5319], ["Ga", 0.6678, 0.1637, 0.5307], ["Ga", 0.8376, 0.5044, 0.5295], ["Ga", 0.0011, 0.8355, 0.5313], ["Ga", 0.0011, 0.3333, 0.5322], ["N", 0.0, 0.5, 0.5176], ["N", 0.1667, 0.8333, 0.5176], ["N", 0.0, 0.0, 0.5176], ["N", 0.1667, 0.3333, 0.5176], ["N", 0.3333, 0.6667, 0.5176], ["N", 0.3333, 0.1667, 0.5176], ["N", 0.5, 0.5, 0.5176], ["N", 0.6667, 0.8333, 0.5176], ["N", 0.5, 0.0, 0.5176], ["N", 0.6667, 0.3333, 0.5176], ["N", 0.8333, 0.6667, 0.5176], ["N", 0.8333, 0.1667, 0.5176], ["Ga", 0.0, 0.5, 0.4768], ["Ga", 0.1667, 0.8333, 0.4768], ["Ga", 0.0, 0.0, 0.4768], ["Ga", 0.1667, 0.3333, 0.4768], ["Ga", 0.3333, 0.6667, 0.4768], ["Ga", 0.3333, 0.1667, 0.4768], ["Ga", 0.5, 0.5, 0.4768], ["Ga", 0.6667, 0.8333, 0.4768], ["Ga", 0.5, 0.0, 0.4768], ["Ga", 0.6667, 0.3333, 0.4768], ["Ga", 0.8333, 0.6667, 0.4768], ["Ga", 0.8333, 0.1667, 0.4768], ["N", 0.1667, 0.6667, 0.4635], ["N", 0.3333, 1.0, 0.4635], ["N", 0.1667, 0.1667, 0.4635], ["N", 0.3333, 0.5, 0.4635], ["N", 0.5, 0.8333, 0.4635], ["N", 0.5, 0.3333, 0.4635], ["N", 0.6667, 0.6667, 0.4635], ["N", 0.8333, 1.0, 0.4635], ["N", 0.6667, 0.1667, 0.4635], ["N", 0.8333, 0.5, 0.4635], ["N", 0.0, 0.8333, 0.4635], ["N", 1.0, 0.3333, 0.4635], ["Ga", 0.1667, 0.6667, 0.4227], ["Ga", 0.3333, 1.0, 0.4227], ["Ga", 0.1667, 0.1667, 0.4227], ["Ga", 0.3333, 0.5, 0.4227], ["Ga", 0.5, 0.8333, 0.4227], ["Ga", 0.5, 0.3333, 0.4227], ["Ga", 0.6667, 0.6667, 0.4227], ["Ga", 0.8333, 1.0, 0.4227], ["Ga", 0.6667, 0.1667, 0.4227], ["Ga", 0.8333, 0.5, 0.4227], ["Ga", 0.0, 0.8333, 0.4227], ["Ga", 1.0, 0.3333, 0.4227], ["N", 0.0, 0.5, 0.4093], ["N", 0.1667, 0.8333, 0.4093], ["N", 0.0, 0.0, 0.4093], ["N", 0.1667, 0.3333, 0.4093], ["N", 0.3333, 0.6667, 0.4093], ["N", 0.3333, 0.1667, 0.4093], ["N", 0.5, 0.5, 0.4093], ["N", 0.6667, 0.8333, 0.4093], ["N", 0.5, 0.0, 0.4093], ["N", 0.6667, 0.3333, 0.4093], ["N", 0.8333, 0.6667, 0.4093], ["N", 0.8333, 0.1667, 0.4093], ["Ga", 0.0, 0.5, 0.3685], ["Ga", 0.1667, 0.8333, 0.3685], ["Ga", 0.0, 0.0, 0.3685], ["Ga", 0.1667, 0.3333, 0.3685], ["Ga", 0.3333, 0.6667, 0.3685], ["Ga", 0.3333, 0.1667, 0.3685], ["Ga", 0.5, 0.5, 0.3685], ["Ga", 0.6667, 0.8333, 0.3685], ["Ga", 0.5, 0.0, 0.3685], ["Ga", 0.6667, 0.3333, 0.3685], ["Ga", 0.8333, 0.6667, 0.3685], ["Ga", 0.8333, 0.1667, 0.3685], ["N", 0.1667, 0.6667, 0.3551], ["N", 0.3333, 1.0, 0.3551], ["N", 0.1667, 0.1667, 0.3551], ["N", 0.3333, 0.5, 0.3551], ["N", 0.5, 0.8333, 0.3551], ["N", 0.5, 0.3333, 0.3551], ["N", 0.6667, 0.6667, 0.3551], ["N", 0.8333, 1.0, 0.3551], ["N", 0.6667, 0.1667, 0.3551], ["N", 0.8333, 0.5, 0.3551], ["N", 0.0, 0.8333, 0.3551], ["N", 1.0, 0.3333, 0.3551], ["H", 0.3333, 1.0, 0.3339], ["H", 0.1667, 0.1667, 0.3339], ["H", 0.3333, 0.5, 0.3339], ["H", 0.5, 0.8333, 0.3339], ["H", 0.6667, 0.6667, 0.3339], ["H", 0.6667, 0.1667, 0.3339], ["H", 0.8333, 0.5, 0.3339], ["H", 0.0, 0.8333, 0.3339], ["H", 1.0, 0.3333, 0.3339], ["Ga", 0.9975, 0.4926, 0.9995], ["Ga", 0.167, 0.8339, 0.9992], ["Ga", 0.0004, 0.9965, 0.0011], ["Ga", 0.1529, 0.3211, 0.0026], ["Ga", 0.3435, 0.6621, 0.9992], ["Ga", 0.3302, 0.1695, 0.0005], ["Ga", 0.5024, 0.4971, 0.0089], ["Ga", 0.6754, 0.8341, 0.9981], ["Ga", 0.4976, 0.0002, 0.998], ["Ga", 0.6668, 0.3312, 0.0009], ["Ga", 0.8331, 0.6606, 0.9976], ["Ga", 0.8241, 0.1598, 0.9974], ["N", 0.1718, 0.6635, 0.0113], ["N", 0.3324, 0.0016, 0.0127], ["N", 0.1646, 0.1622, 0.0152], ["N", 0.33, 0.4911, 0.0138], ["N", 0.5045, 0.8338, 0.012], ["N", 0.5006, 0.3301, 0.0153], ["N", 0.6697, 0.6655, 0.0133], ["N", 0.8346, 0.9997, 0.0134], ["N", 0.6624, 0.1626, 0.0133], ["N", 0.8346, 0.4986, 0.0134], ["N", 0.9972, 0.8265, 0.0132], ["N", 0.9898, 0.3262, 0.0141], ["Ga", 0.1671, 0.6663, 0.0529], ["Ga", 0.3335, 1.0, 0.0535], ["Ga", 0.1663, 0.1655, 0.0549], ["Ga", 0.3309, 0.4992, 0.0551], ["Ga", 0.5014, 0.8346, 0.0531], ["Ga", 0.5002, 0.3306, 0.0556], ["Ga", 0.6705, 0.6699, 0.0546], ["Ga", 0.8338, 0.0011, 0.0536], ["Ga", 0.6665, 0.1654, 0.0536], ["Ga", 0.834, 0.5005, 0.0537], ["Ga", 0.9997, 0.8323, 0.0537], ["Ga", 0.9968, 0.3319, 0.0542], ["N", 0.0, 0.5, 0.0675], ["N", 0.1667, 0.8333, 0.0675], ["N", 0.0, 0.0, 0.0675], ["N", 0.1667, 0.3333, 0.0675], ["N", 0.3333, 0.6667, 0.0675], ["N", 0.3333, 0.1667, 0.0675], ["N", 0.5, 0.5, 0.0675], ["N", 0.6667, 0.8333, 0.0675], ["N", 0.5, 0.0, 0.0675], ["N", 0.6667, 0.3333, 0.0675], ["N", 0.8333, 0.6667, 0.0675], ["N", 0.8333, 0.1667, 0.0675], ["Ga", 0.0, 0.5, 0.1083], ["Ga", 0.1667, 0.8333, 0.1083], ["Ga", 0.0, 0.0, 0.1083], ["Ga", 0.1667, 0.3333, 0.1083], ["Ga", 0.3333, 0.6667, 0.1083], ["Ga", 0.3333, 0.1667, 0.1083], ["Ga", 0.5, 0.5, 0.1083], ["Ga", 0.6667, 0.8333, 0.1083], ["Ga", 0.5, 0.0, 0.1083], ["Ga", 0.6667, 0.3333, 0.1083], ["Ga", 0.8333, 0.6667, 0.1083], ["Ga", 0.8333, 0.1667, 0.1083], ["N", 0.1667, 0.6667, 0.1217], ["N", 0.3333, 1.0, 0.1217], ["N", 0.1667, 0.1667, 0.1217], ["N", 0.3333, 0.5, 0.1217], ["N", 0.5, 0.8333, 0.1217], ["N", 0.5, 0.3333, 0.1217], ["N", 0.6667, 0.6667, 0.1217], ["N", 0.8333, 1.0, 0.1217], ["N", 0.6667, 0.1667, 0.1217], ["N", 0.8333, 0.5, 0.1217], ["N", 0.0, 0.8333, 0.1217], ["N", 1.0, 0.3333, 0.1217], ["Ga", 0.1667, 0.6667, 0.1625], ["Ga", 0.3333, 1.0, 0.1625], ["Ga", 0.1667, 0.1667, 0.1625], ["Ga", 0.3333, 0.5, 0.1625], ["Ga", 0.5, 0.8333, 0.1625], ["Ga", 0.5, 0.3333, 0.1625], ["Ga", 0.6667, 0.6667, 0.1625], ["Ga", 0.8333, 1.0, 0.1625], ["Ga", 0.6667, 0.1667, 0.1625], ["Ga", 0.8333, 0.5, 0.1625], ["Ga", 0.0, 0.8333, 0.1625], ["Ga", 1.0, 0.3333, 0.1625], ["N", 0.0, 0.5, 0.1758], ["N", 0.1667, 0.8333, 0.1758], ["N", 0.0, 0.0, 0.1758], ["N", 0.1667, 0.3333, 0.1758], ["N", 0.3333, 0.6667, 0.1758], ["N", 0.3333, 0.1667, 0.1758], ["N", 0.5, 0.5, 0.1758], ["N", 0.6667, 0.8333, 0.1758], ["N", 0.5, 0.0, 0.1758], ["N", 0.6667, 0.3333, 0.1758], ["N", 0.8333, 0.6667, 0.1758], ["N", 0.8333, 0.1667, 0.1758], ["Ga", 0.0, 0.5, 0.2167], ["Ga", 0.1667, 0.8333, 0.2167], ["Ga", 0.0, 0.0, 0.2167], ["Ga", 0.1667, 0.3333, 0.2167], ["Ga", 0.3333, 0.6667, 0.2167], ["Ga", 0.3333, 0.1667, 0.2167], ["Ga", 0.5, 0.5, 0.2167], ["Ga", 0.6667, 0.8333, 0.2167], ["Ga", 0.5, 0.0, 0.2167], ["Ga", 0.6667, 0.3333, 0.2167], ["Ga", 0.8333, 0.6667, 0.2167], ["Ga", 0.8333, 0.1667, 0.2167], ["N", 0.1667, 0.6667, 0.23], ["N", 0.3333, 1.0, 0.23], ["N", 0.1667, 0.1667, 0.23], ["N", 0.3333, 0.5, 0.23], ["N", 0.5, 0.8333, 0.23], ["N", 0.5, 0.3333, 0.23], ["N", 0.6667, 0.6667, 0.23], ["N", 0.8333, 1.0, 0.23], ["N", 0.6667, 0.1667, 0.23], ["N", 0.8333, 0.5, 0.23], ["N", 0.0, 0.8333, 0.23], ["N", 1.0, 0.3333, 0.23], ["H", 0.3333, 1.0, 0.2513], ["H", 0.1667, 0.1667, 0.2513], ["H", 0.3333, 0.5, 0.2513], ["H", 0.5, 0.8333, 0.2513], ["H", 0.6667, 0.6667, 0.2513], ["H", 0.6667, 0.1667, 0.2513], ["H", 0.8333, 0.5, 0.2513], ["H", 0.0, 0.8333, 0.2513], ["H", 1.0, 0.3333, 0.2513], ["O", 0.4926, 0.5692, 0.8651], ["O", 0.2912, 0.6536, 0.9027], ["Y", 0.5971, 0.8429, 0.7782], ["Sm", 0.9119, 0.1564, 0.7708], ["Y", 0.6498, 0.6623, 0.6418], ["Y", 0.815, 0.8882, 0.715], ["O", 0.5892, 0.8888, 0.7325], ["O", 0.0093, 0.0029, 0.6265], ["Sm", 0.5599, 0.87, 0.9373], ["Sm", 0.2732, 0.4579, 0.8806], ["Y", 0.0373, 0.1734, 0.6557], ["O", 0.8545, 0.0581, 0.6853], ["O", 0.6941, 0.826, 0.9607], ["O", 0.6538, 0.3043, 0.9048], ["O", 0.5096, 0.5473, 0.6775], ["O", 0.8073, 0.3728, 0.806], ["O", 0.8332, 0.6477, 0.9592], ["O", 0.8307, 0.1715, 0.6268], ["O", 0.3315, 0.1199, 0.797], ["Y", 0.1738, 0.178, 0.8107], ["Sm", 0.956, 0.8324, 0.7694], ["O", 0.0486, 0.6496, 0.8264], ["O", 0.8123, 0.7522, 0.6776], ["Sm", 0.241, 0.4473, 0.7566], ["Sm", 0.234, 0.8864, 0.8055], ["Sm", 0.0116, 0.8201, 0.6495], ["O", 0.5285, 0.0153, 0.624], ["O", 0.6258, 0.9149, 0.8921], ["O", 0.0566, 0.9337, 0.8098], ["O", 0.1294, 0.3047, 0.9652], ["O", 0.5556, 0.2183, 0.8481], ["O", 0.1398, 0.4947, 0.8547], ["Sm", 0.5058, 0.0288, 0.8724], ["Y", 0.9936, 0.828, 0.9364], ["Sm", 0.1848, 0.6592, 0.942], ["O", 0.6544, 0.1588, 0.6746], ["O", 0.272, 0.2659, 0.8531], ["O", 0.536, 0.0102, 0.7827], ["Y", 0.5512, 0.0691, 0.7382], ["Sm", 0.9657, 0.1275, 0.9368], ["O", 0.3566, 0.0398, 0.9017], ["O", 0.7957, 0.1355, 0.9597], ["O", 0.653, 0.3377, 0.9635], ["O", 0.972, 0.1915, 0.8145], ["O", 0.8646, 0.4921, 0.7139], ["Y", 0.1272, 0.5198, 0.6477], ["Y", 0.4861, 0.1842, 0.9365], ["O", 0.0591, 0.3605, 0.6785], ["O", 0.3395, 0.9969, 0.7214], ["Y", 0.5646, 0.3891, 0.8734], ["O", 0.3489, 0.2268, 0.9639], ["O", 0.806, 0.6032, 0.7748], ["O", 0.2635, 0.6246, 0.7269], ["Y", 0.5726, 0.4895, 0.7606], ["Y", 0.452, 0.5457, 0.8189], ["O", 0.4332, 0.207, 0.622], ["Sm", 0.3949, 0.3411, 0.6536], ["O", 0.6711, 0.8426, 0.622], ["O", 0.37, 0.6399, 0.961], ["O", 0.3831, 0.3799, 0.7341], ["Y", 0.7103, 0.5436, 0.6963], ["Y", 0.3217, 0.3892, 0.9448], ["Y", 0.6824, 0.989, 0.6539], ["O", 0.1204, 0.1893, 0.7605], ["Sm", 0.215, 0.1288, 0.8898], ["O", 0.6681, 0.6612, 0.7282], ["O", 0.0227, 0.915, 0.7246], ["O", 0.5632, 0.44, 0.8082], ["Y", 0.843, 0.4289, 0.7588], ["Y", 0.0325, 0.4136, 0.8162], ["O", 0.3099, 0.6764, 0.6238], ["O", 0.0141, 0.9966, 0.9634], ["O", 0.6308, 0.4017, 0.6611], ["O", 0.163, 0.8318, 0.9611], ["Sm", 0.8544, 0.289, 0.6971], ["O", 0.1276, 0.777, 0.7658], ["O", 0.9953, 0.4823, 0.961], ["O", 0.9945, 0.9744, 0.9047], ["O", 0.4891, 0.4964, 0.6191], ["O", 0.9527, 0.4754, 0.6232], ["O", 0.2405, 0.4166, 0.804], ["O", 0.0224, 0.6635, 0.9116], ["Sm", 0.6875, 0.7752, 0.8653], ["O", 0.1786, 0.3482, 0.6269], ["O", 0.7869, 0.2105, 0.7396], ["O", 0.4674, 0.6151, 0.7737], ["O", 0.605, 0.3016, 0.7566], ["Sm", 0.2367, 0.1373, 0.7249], ["O", 0.7508, 0.5999, 0.8645], ["Y", 0.6511, 0.2523, 0.6364], ["Sm", 0.8211, 0.5701, 0.8215], ["Sm", 0.4689, 0.6784, 0.709], ["O", 0.4169, 0.336, 0.9095], ["O", 0.8112, 0.9239, 0.7633], ["Sm", 0.1739, 0.7653, 0.7211], ["O", 0.2064, 0.1702, 0.6795], ["O", 0.483, 0.9983, 0.9594], ["O", 0.4938, 0.8208, 0.6736], ["O", 0.6242, 0.773, 0.822], ["O", 0.0239, 0.4053, 0.7691], ["O", 0.3262, 0.8745, 0.848], ["O", 0.8379, 0.6769, 0.6221], ["Sm", 0.8225, 0.466, 0.9337], ["Sm", 0.1501, 0.69, 0.8698], ["O", 0.1464, 0.7257, 0.6718], ["Y", 0.3462, 0.8562, 0.6483], ["Y", 0.5553, 0.2226, 0.8023], ["O", 0.1905, 0.8675, 0.6214], ["O", 0.1572, 0.2838, 0.9116]]}, "definitions": "The barrier for holes is the channel's valence edge less the insulator's, and that for electrons is the insulator's conduction edge less the channel's. By our own rule, the glass's valence edge passes over one filled level for every 20 anions, which in oxides usually puts it 0.2 to 0.7 eV under the highest, and with nitrogen can put it further. Its conduction edge passes over up to as many empty levels that are spread over fewer than ten atoms.", "run_times": ["r²SCAN and HSE06 on the channel's crystal in our DFT code (4 atoms): 11 s on 16 vCPUs (Intel Xeon).", "melt, quench and vibrations of the glass with PET-MAD, 6 runs (95 atoms): 977 to 1,296 s each on 4 vCPUs (AMD EPYC, Intel Xeon).", "r²SCAN relaxation of the glass in our DFT code, 6 runs (95 atoms): 99 to 874 s each on 16 vCPUs (AMD EPYC, Intel Xeon).", "levels of the glass in our DFT code, once with HSE06 and twice with dielectric-dependent PBE0, 6 runs (95 atoms): 330 to 660 s each on 16 vCPUs (Intel Xeon).", "melt and quench of the insulator on the channel with PET-MAD, 10 runs (277 atoms): 821 to 1,346 s each on 16 vCPUs (AMD EPYC).", "r²SCAN relaxation of the stack in our DFT code, 10 runs (367 atoms): 501 to 1,569 s each on 16 vCPUs (AMD EPYC, Intel Xeon)."]}